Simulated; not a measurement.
{"formula": "Hf3SnB", "space_group": "Cmcm", "property": "Bader charges", "method": {"name": "r²SCAN, with Bader's analysis of the density", "program": "our DFT code", "known_error": "In our tests on over 100 crystals, our DFT code's and VASP's mean charges of an element differed by 0.01 e in the median, and by about 0.3 e at most, in perchlorates, where our DFT code's match a calculation with all the electrons."}, "notes": ["Sites are numbered by element in the order of the structure's list, and are given only where an element's atoms differ by 0.05 e or more.", "A Bader charge is not an oxidation state: in a salt it's usually smaller, and in an alloy it also counts how the atoms share the space.", "Our own script averages the atoms' charges, and gives any maximum of the density on a bond between two like atoms of a non-metal or metalloid to those atoms.", "Electrons between the atoms, as in an electride, count as an atom's unless the density has a maximum there.", "The values leave out spin–orbit coupling."], "structure": {"cell": {"a": 3.498, "b": 11.694, "c": 9.281}, "sites": [["Hf", "4c", 0, 0.0363, 0.25], ["Hf", "8f", 0, 0.3711, 0.039], ["Sn", "4c", 0, 0.7502, 0.25], ["B", "4a", 0, 0, 0]], "relaxed_in": "r²SCAN", "starting_structure": "a calculated one from the Open Quantum Materials Database"}, "values": {"mean_charges_e": {"Hf": 1.31, "Sn": -1.62, "B": -2.3}, "charges_of_unlike_sites_e": {"Hf1": 1.27, "Hf2": 1.33}, "mean_basin_volumes_Å3": {"Hf": 16.2, "Sn": 29.7, "B": 16.6}}, "ground_state": {"method": "r²SCAN", "program": "our DFT code", "energy_above_hull_meV_per_atom": 0, "magnetic_order": "none"}, "run_times": {"this_property": ["Our DFT code, r²SCAN single point with Bader charges (10 atoms, 450 k-points): 47 s on 4 vCPUs (AMD EPYC)."]}}